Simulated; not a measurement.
{"formula": "Rb2KWCl8", "space_group": "P-1", "property": "band gap", "method": {"name": "HSE06, without phonons or spin–orbit coupling", "program": "dft", "known_error": "In our one test on a magnet of a 4d or 5d metal HSE06's gap was about 2 eV wider than the measured one, and in 44 magnetic insulators of 3d metals it missed by 0.7 eV on average."}, "notes": ["The least direct gap is taken within one spin.", "HSE06's band edges were sought on its k-mesh, at points where the ground state's bands lie at or near their edges, and where its own levels pointed to a narrower gap. So a place that symmetry doesn't fix is usually taken from those bands, and is only rough.", "Spin–orbit coupling, which is left out, may change this gap.", "An atomic sphere holds only a third to three quarters of a 4d or 5d ion's spin.", "Coordinates of k are in the reciprocal axes of the conventional cell.", "The remaining notes are on the crystal's structure and ground state.", "The magnetic orders were compared without spin–orbit coupling, which is strong on W, and can change which is lowest.", "r²SCAN+U+rVV10 can choose the wrong magnetic order, or give one to a crystal that really has none.", "A U can give moments to a compound with one d electron that really has none, as it does the metal SrVO₃, and VO₂, whose ions really pair."], "caution": "The crystal's structure or ground state is in some doubt; see the notes after the results.", "structure": {"cell": {"a": 5.579, "b": 6.971, "c": 9.312, "alpha": 84.84, "beta": 86.82, "gamma": 83.7}, "sites": [["Rb", "2i", 0.2411, 0.4828, 0.2196], ["K", "1a", 0, 0, 0], ["W", "1b", 0, 0, 0.5], ["Cl", "2i", 0.1937, 0.2582, 0.5532], ["Cl", "2i", 0.2399, 0.7895, 0.6613], ["Cl", "2i", 0.2805, 0.3295, 0.9125], ["Cl", "2i", 0.278, 0.9454, 0.3032]], "relaxed_in": "r²SCAN+U+rVV10 (U = 3 eV on W)", "starting_structure": "a calculated one from the Alexandria database"}, "values": {"band_gap_eV": 1.36, "gap_type": "indirect", "valence_top_at": "near k = (0.25, −0.33, 0.25)", "conduction_bottom_at": "zone-boundary point k = (0, 0, 0.5)", "least_direct_gap_eV": 1.4, "least_direct_gap_at": "zone-boundary point k = (0, 0, 0.5)", "band_gap_with_spin_orbit_eV": null, "sizes_of_the_largest_moments_within_atomic_spheres_μB": {"W": 0.6}}, "ground_state": {"method": "r²SCAN+U+rVV10", "program": "dft", "energy_above_hull_meV_per_atom": 83, "band_gap_eV": 1.12, "band_gap_with_spin_orbit_eV": 1.1, "magnetic_order": "ferromagnetic", "kind_of_order_is_decided_in_this_method": false}, "notes_on_the_results": {"notes": ["Both edges belong to the majority spin.", "HSE06 with spin–orbit coupling isn't set up here for magnets. The change that the coupling makes in r²SCAN+U+rVV10 would leave a gap of 1.34 eV, but what it does to this partly filled shell there needn't hold in HSE06.", "The remaining notes are on the crystal's structure and ground state.", "The magnetic order is undecided, since the lowest states are too close to rank with confidence.", "The gap in r²SCAN+U+rVV10 may be too narrow, but a U on Mo or W can also open a gap in a crystal that is really a metal."]}, "run_times": {"this_property": ["HSE06 single point with band energies, 2 runs (12 atoms, 24 k-points, bands at 5 k-points, spin-polarised): 25 to 30 s each on 16 vCPUs (AMD EPYC).", "PBEsol+U single point, 2 runs (12 atoms, 8 k-points, spin-polarised): 9 to 10 s each on 4 vCPUs (Intel Xeon).", "PBEsol+U search for the lowest filling of the orbitals (12 atoms, 8 k-points, spin-polarised, light settings): 83 s on 4 vCPUs (Intel Xeon).", "Together these used 21 vCPU-minutes."]}}